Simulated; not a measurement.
{"formula": "CoTa2F12", "space_group": "P-1", "property": "phonon spectrum", "method": {"name": "harmonic phonons by finite displacements in r²SCAN+U+rVV10", "program": "The DFT code for the forces and phonopy 4.13 for the interpolation, with our own scripts for the force constants and sums", "known_error": "In our tests of r²SCAN on magnetic insulators, mostly with a U, the highest optical frequency at Γ, without any longitudinal shift, was typically 1% from the measured one and at worst 35% (17 crystals), and the entropy, which lacks the spins' part, up to 22% too low (4)."}, "notes": ["The force constants are from frozen waves at 8 distinct wavevectors, on a superlattice that is at least 9 Å across.", "The LO–TO splitting is from Born charges and ε∞ found by perturbation theory with PBEsol+U, on the crystal as relaxed in PBEsol+U, with a U of 3.32 eV on Co, so the longitudinal modes and the highest frequency are less sure than the rest.", "The optical frequencies at Γ are without the shift of the longitudinal modes.", "The sums over the modes are given whether or not the crystal survives to each temperature, and leave out anharmonicity, thermal expansion and the spins' part.", "An instability between the calculated wavevectors could be missed, as could a weak one to a uniform strain.", "The Debye temperature is that of a Debye spectrum with the same mean frequency, and can lie far from the usual one, which rests on the sound waves.", "The dispersion's lines are in the reciprocal axes of the conventional cell, and run from Γ up to the wave that doubles the primitive cell. A point with * is interpolated, which is least sure for the lowest branches, and can make a real mode imaginary. At ζ = 0 the longitudinal modes have their shift for that direction. On a superlattice under 10 Å across, a low mode with * can be off by half or more, as one was in our test of HfVGe. Here the interpolation may well make the lowest modes too soft.", "Wavevectors q are in the reciprocal axes of the conventional cell.", "The values leave out spin–orbit coupling.", "The remaining notes are on the crystal's structure and ground state.", "In our tests on five chlorides and bromides, the gap in r²SCAN with a U was up to 1.5 eV too narrow. We have tested no fluoride, whose gap may be several eV too narrow.", "r²SCAN+U+rVV10 can choose the wrong magnetic order, or give one to a crystal that really has none."], "caution": "Some of these results are doubtful; see the notes after them.", "structure": {"cell": {"a": 4.928, "b": 5.356, "c": 8.701, "alpha": 74.64, "beta": 90.34, "gamma": 63.88}, "sites": [["Co", "1a", 0, 0, 0], ["Ta", "2i", 0.2627, 0.5161, 0.7289], ["F", "2i", 0.0299, 0.263, 0.4502], ["F", "2i", 0.0078, 0.7377, 0.8673], ["F", "2i", 0.0664, 0.2644, 0.8028], ["F", "2i", 0.4536, 0.7413, 0.0673], ["F", "2i", 0.4541, 0.7503, 0.7096], ["F", "2i", 0.463, 0.7359, 0.3708]], "relaxed_in": "r²SCAN+U+rVV10 (U = 2.3 eV on Co)", "starting_structure": "a guess, made by putting other elements into another crystal's structure, and relaxing or resizing it with learned potentials"}, "values": {"has_imaginary_modes": false, "highest_frequency_cm-1": 741, "optical_frequencies_at_gamma_cm-1": [67, 70, 81, 94, 96, 103, 115, 124, 141, 145, 156, 158, 174, 175, 179, 185, 195, 199, 223, 223, 247, 249, 256, 276, 296, 308, 308, 314, 316, 342, 468, 484, 497, 509, 555, 629, 662, 666, 677, 683, 730, 736], "highest_longitudinal_frequency_at_gamma_cm-1": 739, "frequencies_at_zone_boundary_cm-1": {"q = (0, 0, 1/2)": [29, 30, 41, 56, 57, 63, 95, 101, 112, 119, 120, 134, 154, 155, 163, 164, 172, 186, 195, 200, 208, 218, 243, 246, 246, 255, 284, 289, 308, 311, 316, 317, 350, 468, 485, 500, 510, 627, 628, 662, 667, 684, 691, 736, 740], "q = (0, 1/2, 1/2)": [42, 54, 62, 69, 71, 85, 96, 106, 112, 112, 127, 139, 144, 150, 170, 170, 172, 182, 206, 208, 216, 219, 237, 238, 248, 253, 271, 282, 293, 315, 317, 327, 356, 474, 494, 517, 548, 554, 611, 672, 676, 691, 708, 726, 732], "q = (1/2, 0, 0)": [48, 60, 63, 64, 74, 74, 95, 97, 109, 118, 120, 121, 140, 146, 173, 178, 180, 186, 196, 203, 216, 220, 224, 243, 252, 261, 278, 282, 296, 315, 315, 326, 354, 483, 498, 510, 526, 566, 611, 666, 669, 701, 703, 730, 731], "q = (1/2, 1/2, 0)": [49, 52, 64, 69, 75, 84, 90, 103, 107, 114, 125, 130, 141, 151, 164, 165, 180, 185, 192, 207, 227, 228, 240, 247, 250, 260, 268, 271, 302, 307, 313, 333, 350, 469, 499, 512, 559, 559, 598, 668, 672, 685, 707, 730, 731], "q = (1/2, 1/2, 1/2)": [51, 56, 58, 68, 77, 89, 89, 103, 108, 115, 121, 131, 145, 153, 156, 174, 177, 184, 196, 210, 213, 227, 235, 249, 252, 253, 275, 280, 300, 308, 310, 332, 351, 468, 499, 512, 540, 577, 598, 668, 672, 683, 711, 727, 734], "q = (1/2, 0, 1/2)": [52, 54, 61, 69, 73, 78, 91, 98, 108, 112, 120, 136, 140, 148, 154, 176, 186, 188, 190, 207, 210, 227, 234, 244, 252, 262, 266, 280, 295, 317, 320, 326, 354, 483, 500, 510, 521, 564, 612, 667, 669, 699, 702, 731, 731], "q = (0, 1/2, 0)": [52, 55, 56, 60, 73, 84, 102, 108, 111, 115, 128, 129, 138, 158, 164, 170, 178, 184, 203, 208, 211, 221, 226, 245, 246, 264, 271, 273, 292, 317, 319, 326, 356, 473, 494, 517, 529, 567, 611, 670, 675, 689, 710, 730, 733]}, "dispersion_cm-1": {"(ζ, 0, 0)": {"ζ = 0": [0, 0, 0, 67, 70, 81, 94, 96, 103, 115, 124, 142, 145, 157, 158, 175, 176, 182, 188, 199, 214, 223, 228, 247, 249, 256, 276, 296, 308, 312, 316, 328, 343, 468, 484, 509, 548, 572, 629, 662, 667, 683, 722, 730, 736], "ζ = 1/4*": [31, 37, 56, 66, 72, 75, 95, 96, 105, 116, 125, 133, 142, 154, 161, 174, 180, 183, 192, 207, 212, 222, 229, 237, 256, 263, 273, 292, 296, 308, 318, 331, 349, 482, 485, 509, 538, 569, 621, 665, 667, 687, 716, 730, 735], "ζ = 1/2": [48, 60, 63, 64, 74, 74, 95, 97, 109, 118, 120, 121, 140, 146, 173, 178, 180, 186, 196, 203, 216, 220, 224, 243, 252, 261, 278, 282, 296, 315, 315, 326, 354, 483, 498, 510, 526, 566, 611, 666, 669, 701, 703, 730, 731]}, "(0, ζ, 0)": {"ζ = 0": [0, 0, 0, 67, 70, 81, 94, 96, 104, 115, 124, 141, 145, 157, 158, 175, 175, 181, 185, 199, 217, 223, 233, 247, 250, 256, 278, 296, 308, 311, 316, 317, 343, 468, 484, 500, 543, 586, 629, 662, 676, 683, 711, 734, 736], "ζ = 1/4*": [31, 36, 57, 66, 71, 75, 96, 99, 111, 114, 123, 142, 145, 156, 160, 173, 173, 182, 194, 207, 213, 222, 232, 237, 250, 263, 272, 284, 299, 313, 322, 322, 348, 472, 489, 503, 540, 576, 621, 667, 675, 685, 712, 732, 734], "ζ = 1/2": [52, 55, 56, 60, 73, 84, 102, 108, 111, 115, 128, 129, 138, 158, 164, 170, 178, 184, 203, 208, 211, 221, 226, 245, 246, 264, 271, 273, 292, 317, 319, 326, 356, 473, 494, 517, 529, 567, 611, 670, 675, 689, 710, 730, 733]}, "(0, 0, ζ)": {"ζ = 0": [0, 0, 0, 67, 70, 81, 94, 97, 103, 115, 124, 145, 145, 156, 158, 174, 175, 182, 185, 199, 208, 223, 236, 247, 252, 256, 276, 296, 308, 310, 316, 316, 348, 468, 484, 500, 510, 629, 631, 662, 667, 683, 689, 736, 739], "ζ = 1/4*": [18, 19, 26, 62, 65, 71, 96, 102, 106, 114, 122, 141, 150, 156, 158, 171, 174, 184, 187, 203, 207, 220, 238, 245, 251, 255, 279, 294, 308, 311, 316, 317, 349, 468, 485, 500, 510, 628, 630, 662, 667, 684, 690, 736, 740], "ζ = 1/2": [29, 30, 41, 56, 57, 63, 95, 101, 112, 119, 120, 134, 154, 155, 163, 164, 172, 186, 195, 200, 208, 218, 243, 246, 246, 255, 284, 289, 308, 311, 316, 317, 350, 468, 485, 500, 510, 627, 628, 662, 667, 684, 691, 736, 740]}}, "density_of_states": {"bin_width_cm-1": 40, "percent_of_modes": [2, 10, 11, 9, 10, 10, 9, 8, 5, 0, 0, 2, 5, 2, 2, 2, 4, 4, 4]}, "mean_frequency_cm-1": 298, "mean_frequency_by_element_cm-1": {"Co": 220, "Ta": 178, "F": 324}, "debye_temperature_of_the_mean_frequency_K": 572, "widest_gap_cm-1": 111, "branch_groups": [{"branches": 33, "range_cm-1": [0, 356], "kinetic_energy_percent": {"F": 75, "Ta": 16}}, {"branches": 6, "range_cm-1": [467, 646], "kinetic_energy_percent": {"F": 93}}, {"branches": 6, "range_cm-1": [662, 741], "kinetic_energy_percent": {"F": 92}}], "zero_point_energy_meV_per_atom": 55.4, "vibrational_free_energy_meV_per_atom": {"50 K": 55, "100 K": 52, "200 K": 38, "298 K": 16, "600 K": -91, "1000 K": -289}, "vibrational_entropy_J_per_K_mol_atoms": {"50 K": 3.0, "100 K": 8.4, "200 K": 18.2, "298 K": 25.7, "600 K": 41.2, "1000 K": 53.4}, "isochoric_heat_capacity_J_per_K_mol_atoms": {"50 K": 5.1, "100 K": 10.9, "200 K": 17.2, "298 K": 20.3, "600 K": 23.5, "1000 K": 24.4}, "isochoric_specific_heat_at_298_K_J_per_g_K": 0.469, "mean_on_site_force_constant_N_per_m": {"Co": 205, "Ta": 745, "F": 169}, "rms_displacement_along_one_axis_at_298_K_Å": null, "rms_displacement_along_one_axis_at_0_K_Å": null, "rms_displacement_by_axis_at_298_K_Å": null}, "ground_state": {"method": "r²SCAN+U+rVV10", "program": "dft", "energy_above_hull_meV_per_atom": 0, "magnetic_order": "ferromagnetic", "kind_of_order_is_decided_in_this_method": false}, "notes_on_the_results": {"notes": ["No mode is imaginary at the wavevectors that were calculated. Between them the interpolation dips to 20i cm⁻¹ in a few modes, which is probably its own error. Calculated directly at q = (1/6, 1/6, −1/6), where it gave 16i, the lowest mode is 23 cm⁻¹.", "The zone's boundary is listed only where a wave doubles the cell. The softest mode there has 55% of its kinetic energy on Ta, 34% on F and 10% on Co, and moves the atoms mostly along b. F moves furthest.", "The displacements are unsettled and may be far off, and the sums at 50 to 200 K are less sure than the rest, since they rest on the longest waves, which the interpolation makes too soft.", "The forces are those of its calculated ferromagnetic order at 0 K.", "The remaining notes are on the crystal's structure and ground state.", "The magnetic order is undecided, since the lowest states are too close to rank with confidence."]}, "run_times": {"this_property": ["r²SCAN+U+rVV10 single point, 241 runs (spin-polarised): from 13 s (15 atoms, 60 k-points) to 2.2 min (90 atoms, 10 k-points) on 16 vCPUs (AMD EPYC), summing to 3.4 h.", "PBEsol+U single point, 4 runs (15 atoms, spin-polarised): from 10 s to 14 s (both of those: 24 k-points, light settings) on 4 vCPUs, summing to 51 s.", "PBEsol+U search for the lowest filling of the orbitals, 2 runs (15 atoms, spin-polarised, light settings): 11 s (12 k-points) and 42 s (18 k-points) on 4 vCPUs.", "PBEsol+U relaxation, 3 runs (15 atoms, spin-polarised): from 11 s (48 k-points, 2 steps) to 30 s (60 k-points, 12 steps) on 16 vCPUs (AMD EPYC), summing to 62 s.", "PBEsol+U single point with band energies, 2 runs (15 atoms, 168 k-points, spin-polarised): 17 s (bands at 22 k-points) and 23 s (bands at 133 k-points) on 16 vCPUs (AMD EPYC).", "PBEsol+U DFPT permittivity and Born charges with their ground state (15 atoms, 48 k-points, further k-points of its own for the field's response, spin-polarised): 2.2 min on 16 vCPUs (AMD EPYC).", "phonopy, phonon spectrum and thermal properties from given force constants (15 atoms): 8 s on 4 vCPUs (AMD EPYC).", "phonopy, phonon density of states from given force constants (15 atoms): 4 s on 4 vCPUs (AMD EPYC).", "phonopy, phonon dispersion from given force constants (15 atoms): 1 s on 4 vCPUs (AMD EPYC).", "Together these used 56 vCPU-hours."]}}